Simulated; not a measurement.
{"formula": "BaTiSi3O9", "space_group": "P-6c2", "property": "relaxed structure and formation energy", "method": {"name": "r²SCAN", "program": "dft", "known_error": "On oxides and halides in our tests, it missed measured formation enthalpies by 0.07 eV per atom and volumes by 1% on average. Its competing phases and elements may have used any of our builds. Put on one zero, their energies agreed within 0.13 meV per atom in nine of ten, but about one magnetic run in fifty ended in another state."}, "notes": ["A learned potential took the relaxation's first steps, and DFT finished it. No distortion of lower symmetry was looked for, except any that an order of spins or orbitals brings, so the crystal may be unstable against one.", "The hull is built from a list of measured and predicted phases of these elements, in the same method. Most of those were relaxed by a learned potential and then loosely by DFT, which in a few left the potential's cell as it was.", "In our tests the cohesive energies of 22 transition metals missed by 0.4 eV per atom on average, and a compound carries its elements' errors in proportion.", "A label such as O1 counts that element's sites, in the structure's order.", "The formation energy is relative to bcc Ba, ω-Ti (lower in r²SCAN than its usual form), diamond Si and O₂ molecules.", "Our list of phases has no other structure of this formula, so none was compared.", "In a wide-gap oxide of Ti, V, Nb, Ta, Mo or W, the gap in r²SCAN is typically 0 to 15% below the measured edge of absorption, by our tests."], "values": {"formation_energy_eV_per_atom": -3.201, "energy_above_hull_meV_per_atom": 0, "cohesive_energy_eV_per_atom": 6.51, "band_gap_eV": 3.69, "gap_is_direct": false, "least_direct_gap_eV": 3.71, "density_g_per_cm3": 3.66, "volume_Å3_per_atom": 13.41, "magnetic_order": "none", "dimensions_of_bonding": 3, "is_polar": false, "nearest_neighbours_Å": {"Si–O": 1.61, "Ti–O": 1.95, "Ba–O": 2.77}, "neighbours": {"Ba": "12 O (6 at 2.77 and 6 at 3.44 Å)", "Ti": "6 O at 1.95 Å [TiO₆ octahedron]", "Si": "4 O (2 at 1.61, 1 at 1.64 and 1 at 1.65 Å) [SiO₄ tetrahedron, angles 106 to 113°]", "O1": "2 Si at 1.64 and 1.65 Å (133° apart) and 2 Ba at 3.44 Å", "O2": "1 Si at 1.61 Å, 1 Ti at 1.95 Å (Si–O–Ti 137°) and 1 Ba at 2.77 Å"}, "shortest_distances_of_other_pairs_Å": {"Si–Si": 3.01, "Ti–Si": 3.31, "Ba–Si": 3.75, "Ba–Ti": 3.84}, "lowest_mixture_of_other_formulas": [{"formula": "SiO2", "space_group": "P3_221", "share_of_atoms": 0.468, "formation_energy_eV_per_atom": -3.021, "structure_is_from": "the Materials Project"}, {"formula": "Ba2TiSi2O8", "space_group": "P4bm", "share_of_atoms": 0.38, "formation_energy_eV_per_atom": -3.291, "structure_is_from": "the Materials Project"}, {"formula": "Ba4Ti13O30", "space_group": "Cmce", "share_of_atoms": 0.153, "formation_energy_eV_per_atom": -3.389, "structure_is_from": "the Materials Project"}], "energy_above_that_mixture_meV_per_atom": -21}, "measured": ["Measured at an unlisted temperature: a = 6.641 Å and c = 9.759 Å (Fischer, Zeitschrift für Kristallographie 129, 222, 1969; COD 9008168). The relaxed volume is 0.8% larger. In the measured cell, the relaxed fractional coordinates put every atom within 0.01 Å of its measured place.", "The measured bulk modulus is 117.9 GPa, at 294 K, by x-ray diffraction under pressure, on a single crystal (Hejny et al., American Mineralogist, 2012).", "The measured refractive index is 1.802, for visible light polarised along c (quoted by Fleischer et al., U.S. Geological Survey Bulletin 1627, 1984).", "The measured refractive index is 1.756, for visible light polarised in the basal plane (quoted by Fleischer et al., U.S. Geological Survey Bulletin 1627, 1984).", "Measured: density 3.6 g/cm³ (298 K).", "Measured: density 3.65 g/cm³ (benitoite, single crystal).", "Measured: density 3.7 g/cm³ (benitoite, specific gravity).", "Measured: volume 13.31 Å³/atom (diffraction)."], "structure": {"cell": {"a": 6.653, "c": 9.797}, "sites": [["Ba", "2a", 0, 0, 0], ["Ti", "2c", "1/3", "2/3", 0], ["Si", "6k", 0.448, 0.0443, 0.25], ["O", "6k", 0.4123, 0.2722, 0.25], ["O", "12l", 0.0969, 0.4211, 0.1131]], "relaxed_in": "r²SCAN", "before_relaxation": {"source": "a measured one from the Crystallography Open Database", "space_group": "P-6c2", "cell": {"a": 6.641, "c": 9.759}, "sites": [["Ba", "2a", 0, 0, 0], ["Ti", "2c", "1/3", "2/3", 0], ["Si", "6k", 0.4484, 0.0439, 0.25], ["O", "6k", 0.4132, 0.2726, 0.25], ["O", "12l", 0.0969, 0.4213, 0.1128]]}}, "notes_on_the_results": {"notes": ["Through its 12 O, Ba shares faces with 2 Ba, edges with 3 Ti and 6 Si, and corners with 6 Si. Through its 6 O, Ti shares edges with 3 Ba, and corners with 6 Si. Through its 4 O, Si shares edges with 2 Ba, and corners with 2 Ba, 2 Ti and 2 Si (Si–O–Si 133°).", "The relaxed crystal is itself among the listed phases, one from the Materials Project, and the Materials Project or the COD lists a sample in its space group.", "No moments survive from a start with parallel spins.", "The band gap is indirect, from M to Γ. The least direct gap lies at M."]}, "run_times": {"relaxation_and_ground_state": ["r²SCAN single point, 2 runs (28 atoms): 32 s (48 k-points, spin-polarised) and 35 s (144 k-points) on 4 vCPUs (AMD EPYC).", "r²SCAN relaxation (28 atoms, 48 k-points, 6 steps): 13 s on 16 vCPUs (AMD EPYC).", "r²SCAN single point with band energies, 2 runs (28 atoms, 48 k-points): 10 s (bands at 19 k-points) and 18 s (bands at 48 k-points) on 16 vCPUs.", "Together these used 15 vCPU-minutes."]}}